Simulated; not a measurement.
{"formula": "Ge2SiO6", "space_group": "C2/c", "property": "electric field gradients and quadrupole couplings", "method": {"name": "r²SCAN", "program": "dft", "known_error": "In our tests on 74 crystals, 83 quadrupole couplings of various elements lay typically 10% from the measured ones, and within 25% four times in five, though small ones can be far off."}, "notes": ["The gradients are for atoms at rest. Vzz is the tensor's principal value of largest size. A coupling is the size of eQVzz/h, for the isotope's tabulated quadrupole moment Q (Stone, IAEA, INDC(NDS)-0833, 2021). A site's number counts its element's sites in the structure's order.", "The remaining notes are on the crystal's structure and ground state.", "The crystal's structure is within 0.1 Å of space group Ibam.", "The gap in r²SCAN is typically 20 to 30% too narrow, by our tests."], "structure": {"cell": {"a": 10.689, "b": 11.198, "c": 5.162, "beta": 118.77}, "sites": [["Ge", "8f", 0.2495, 0.0839, 0.378], ["Si", "4e", 0, 0.2509, 0.25], ["O", "8f", 0.0983, 0.3329, 0.537], ["O", "8f", 0.0989, 0.169, 0.1604], ["O", "8f", 0.2485, 0.0496, 0.7076]], "relaxed_in": "r²SCAN", "starting_structure": "a calculated one from the Alexandria database"}, "values": {"sites": {"Ge": {"Vzz_1e21_V_per_m2": 3.07, "asymmetry": 0.1, "isotope": "73Ge", "quadrupole_coupling_size_MHz": 14.6, "highest_NQR_line_MHz": 2.43}, "Si": {"Vzz_1e21_V_per_m2": 1.25, "asymmetry": 0.54}, "O1": {"Vzz_1e21_V_per_m2": 10.9, "asymmetry": 0.39, "Vzz_axis": "at 33° to its shortest bond (to Si)", "isotope": "17O", "quadrupole_coupling_size_MHz": 6.76, "highest_NQR_line_MHz": 1.97}, "O2": {"Vzz_1e21_V_per_m2": 10.9, "asymmetry": 0.39, "Vzz_axis": "at 33° to its shortest bond (to Si)", "isotope": "17O", "quadrupole_coupling_size_MHz": 6.77, "highest_NQR_line_MHz": 1.98}, "O3": {"Vzz_1e21_V_per_m2": 12.5, "asymmetry": 0.55, "Vzz_axis": "at 22° to its shortest bond (to Ge)", "isotope": "17O", "quadrupole_coupling_size_MHz": 7.74, "highest_NQR_line_MHz": 2.21}}}, "ground_state": {"method": "r²SCAN", "program": "dft", "energy_above_hull_meV_per_atom": 76, "magnetic_order": "none"}, "notes_on_the_results": {"notes": ["By Löwdin's projections, O1's p orbital along the axis of Vzz holds 1.53 electrons, and the two across it 1.80 each on average; O2's p orbital along the axis of Vzz holds 1.53 electrons, and the two across it 1.80 each on average; O3's p orbital along the axis of Vzz holds 1.49 electrons, and the two across it 1.80 each on average. These counts move charge from anions to cations, so they compare only between sites with like neighbours, and to about 0.03 electron. In our tests such counts followed large changes of a gradient, but not always those of about 10%."]}, "run_times": {"this_property": ["r²SCAN single point with electric field gradients (18 atoms, 144 k-points): 6 s on 16 vCPUs (AMD EPYC).", "r²SCAN single point (18 atoms, 144 k-points): 7 s on 16 vCPUs (AMD EPYC).", "Together these used 3.5 vCPU-minutes."]}}